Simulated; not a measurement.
{"formula": "Ca3As4", "space_group": "Fdd2", "property": "band gap", "method": {"name": "HSE06, without phonons or spin–orbit coupling, but for the values that name the coupling", "program": "dft"}, "notes": ["HSE06's band edges were sought on its k-mesh, at points where the ground state's bands lie at or near their edges, and where its own levels pointed to a narrower gap. So a place that symmetry doesn't fix is usually taken from those bands, and is only rough.", "Coordinates of k are in the reciprocal axes of the conventional cell."], "values": {"band_gap_eV": 0.98, "gap_type": "indirect", "valence_top_at": "near k = (0, 0.08, 0.43)", "conduction_bottom_at": "Γ", "least_direct_gap_eV": 1.26, "least_direct_gap_at": "Γ", "band_gap_with_spin_orbit_eV": 0.97}, "structure": {"cell": {"a": 14.242, "b": 16.889, "c": 5.686}, "sites": [["Ca", "8a", 0, 0, 0], ["Ca", "16b", 0.0045, 0.1669, 0.4563], ["As", "16b", 0.0831, 0.3312, 0.4636], ["As", "16b", 0.0889, 0.4949, 0.0034]], "relaxed_in": "r²SCAN+rVV10", "starting_structure": "a calculated one, made by putting other elements into a structure from the Materials Project or the Crystallography Open Database and relaxing it with the learned potential PET-OMat"}, "ground_state": {"method": "r²SCAN+rVV10", "program": "dft", "energy_above_hull_meV_per_atom": 3, "band_gap_eV": 0.68, "magnetic_order": "none"}, "notes_on_the_results": {"notes": ["The gap with spin–orbit coupling is HSE06's, less the 0.01 eV that the coupling takes from the gap in r²SCAN on this structure."], "on_the_method": {"known_error": "In our tests on 27 semiconductors to which it gave under 1 eV, HSE06 missed the measured gap by 0.2 eV on average."}}, "run_times": {"this_property": ["HSE06 single point with band energies (14 atoms, 75 k-points, bands at 6 k-points): 1.8 min on 16 vCPUs (AMD EPYC).", "r²SCAN single point, 2 runs (14 atoms): 13 s (24 k-points) and 41 s (160 k-points) on 4 vCPUs (AMD EPYC).", "r²SCAN single point with band energies (14 atoms, 81 k-points, bands at 77 k-points): 21 s on 16 vCPUs (AMD EPYC).", "r²SCAN single point with band energies (14 atoms, 81 k-points, bands at 18 k-points): 38 s on 4 vCPUs (AMD EPYC).", "r²SCAN+SOC single point with band energies (14 atoms, 48 k-points, with a search for the band edges over many further k-points): 96 s on 16 vCPUs (AMD EPYC).", "Together these used 66 vCPU-minutes.", "Of these, the runs added for a study of the band edges with spin–orbit coupling (methods run: r²SCAN, r²SCAN+SOC) used 37 vCPU-minutes.", "A calculation may also rest on runs that weren't added for it."]}}